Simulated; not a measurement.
{"material": "amorphous SiO₂/largely crystalline HfO₂ with an oxide layer of 50% Be and 50% P", "family": "dipole layers between amorphous silica and largely crystalline hafnia", "design": {"dopant": "Be", "codopant": "P", "share": 50}, "added_cations_1e14_per_cm2": {"Be": 3.63, "P": 3.63}, "method": "Learned potentials made this structure. NEP89 quenched the two films, and PET-MAD relaxed them, and then, with every mass set to 25 u, melted the middle of the stack at 5000 K, held it at 3200 K for 4.5 ps, cooled it to 1400 K in 9 ps and then to 100 K, and relaxed it. r²SCAN at 500 eV (PAW, Γ point, dipole correction) then relaxed it for up to 12 steps, towards 0.12 eV/Å. Atoms tagged 0 stayed where the potentials put them, and those tagged 2 moved as one body. The undoped stacks' and crystalline oxides' values were calculated beforehand in the DFT code, with the same PAW files. A threshold shift is the vacuum step of a blank, which is the same stack with a layer of HfO₂, less this stack's. In trials with P alone, no chain of bonds joined the silica to the hafnia in 3 of 16 cells. The shift of such a cell is that of two separate faces with the oxide between them, and not of a bonded gate stack.", "check_against_measurements": "This method missed its check: for six elements, differences between mean shifts were 0.32 V off, where 0.25 was allowed and predicting no change gives 0.44. That supports a large change's direction, and not its size. The other quantities are unchecked. No measured shift was compared for Be. No measured shift was compared for P.", "limits": "There is no silicon channel, gate metal or fixed charge, and the layer was put at the interface by hand. The potentials have no explicit long-range electrostatics. PET-MAD's energies favour large dipoles more than r²SCAN's do, so it probably exaggerates differences between layers. The slab's free faces can set its gap. The melt's height is fixed by an assumed volume for each oxide, which the added thickness mostly repeats.", "note": "This is one small glass. Its step scatters from glass to glass by 0.6 to 1.2 V, depending on the layer, so only the mean of many is a prediction. A state's shares are as the DFT code divides it among the atoms, and another division would give other shares.", "zero_of_the_shifts": "The blank only adds HfO₂ to HfO₂, which should shift nothing, yet its vacuum step lies 0.26 ± 0.05 V from that of the stack with no layer, for an unknown cause. So the zero of these shifts is unsure by about that much, and those from the blank were mostly more negative than the measured ones. This layer's mean shift is negative from the blank and positive from the stack with no layer, so the calculation doesn't show which way it moves a threshold.", "threshold_shift_of_all_cells_V": {"mean": -0.254, "standard_error": 0.106, "cells": 126, "mean_from_the_stack_with_no_layer": 0.026}, "r2SCAN": {"vacuum_step_hafnia_less_silica_eV": -2.435, "slab_gap_eV": 3.025, "highest_filled_state_shares": {"O": 0.94, "Si": 0.02, "Hf": 0.0, "P": 0.0, "Be": 0.03}, "lowest_empty_state_shares": {"O": 0.45, "Si": 0.0, "Hf": 0.55, "P": 0.0, "Be": 0.0}, "threshold_shift_V": 0.76, "largest_force_left_eV_per_angstrom": 0.086, "dopants": {"Be": {"effective_coordination_number": 3.11, "oxygen_bond_angstrom": 1.566, "share_of_its_oxygens_on_Si": 0.45, "share_of_its_oxygens_on_Hf": 0.45}, "P": {"effective_coordination_number": 3.98, "oxygen_bond_angstrom": 1.533, "share_of_its_oxygens_on_Si": 0.12, "share_of_its_oxygens_on_Hf": 0.69}}, "Si_O_Si_bridges": 43, "oxygens_on_one_Si": 10, "O_O_bonds": 0}, "structure_from_the_learned_potentials": {"cell_angstrom": [10.5, 10.5, 29.0], "elements": "O O O Si O O O Si Si Si O O O O Si O O O O O O O O O O Si Si O O O Si Si O Si O O Si O O O Si Si Si O Si O O Si O O O O O O O O Si O Si O O Si Si O Si O Si Si O Si O O O Hf O O Hf O O Hf O O O Hf O O Hf Hf Hf O O Hf Hf O O O Hf Hf O O O O O O O Hf O Hf Hf Hf O O O O O O O Hf O O Hf O O Hf O Hf O O O Hf Hf O Hf O O O O O O O O Hf Hf O P O O O O O P Be Be O O O O O O O O P O P Be Be", "tags": "1001110110101101100000101001101011100010000010100111001000101100001101112212211111121222211122112122221221111212122211112211211111112121122221211111111111111111111111", "positions_angstrom": [[6.138, 0.801, 11.751], [8.244, 7.063, 5.155], [1.873, 1.411, 6.974], [2.196, 4.987, 11.168], [0.92, 4.411, 11.95], [2.154, 6.288, 10.189], [1.326, 9.439, 7.243], [6.698, 6.453, 10.583], [9.84, 2.451, 9.651], [7.905, 9.722, 8.451], [7.337, 2.93, 12.199], [9.821, 8.393, 6.433], [7.114, 7.86, 11.337], [1.468, 1.861, 16.1], [4.308, 3.884, 6.364], [8.729, 0.514, 12.634], [5.281, 3.4, 10.477], [9.495, 9.501, 8.78], [7.973, 9.884, 5.24], [5.726, 4.216, 5.64], [7.394, 2.097, 5.508], [3.8, 10.243, 7.469], [7.352, 7.857, 15.828], [7.485, 3.846, 7.557], [7.624, 5.956, 9.386], [7.238, 3.66, 5.944], [0.405, 1.994, 6.724], [0.109, 2.116, 13.376], [6.511, 5.341, 11.69], [1.698, 5.361, 7.71], [4.63, 0.159, 11.881], [2.68, 9.256, 8.091], [2.733, 3.851, 10.093], [1.765, 0.539, 10.751], [8.569, 1.62, 10.326], [7.784, 0.582, 7.57], [1.443, 4.853, 6.18], [3.001, 4.612, 5.669], [2.472, 3.34, 13.92], [8.394, 4.509, 5.165], [8.338, 4.94, 8.415], [3.43, 1.327, 7.364], [1.965, 6.646, 8.649], [0.536, 7.417, 8.706], [5.974, 8.624, 10.41], [4.382, 4.26, 7.967], [9.305, 4.015, 9.468], [0.031, 8.687, 7.836], [7.431, 8.528, 7.412], [2.183, 9.959, 9.575], [3.239, 0.939, 11.498], [4.664, 9.336, 10.973], [0.649, 3.451, 6.087], [0.347, 5.81, 5.376], [6.821, 9.747, 9.61], [4.195, 2.248, 6.276], [9.213, 5.822, 5.692], [9.158, 5.789, 7.318], [6.021, 3.828, 11.873], [9.852, 1.128, 5.844], [0.318, 6.114, 16.262], [10.338, 0.539, 13.05], [8.248, 0.815, 6.016], [3.086, 7.684, 8.031], [8.273, 8.459, 5.997], [10.147, 2.132, 8.119], [9.847, 4.924, 15.91], [4.074, 3.41, 9.358], [3.798, 1.894, 8.836], [7.701, 1.417, 11.715], [0.859, 10.37, 11.976], [5.46, 7.2, 9.773], [9.251, 1.165, 21.569], [5.328, 10.002, 22.27], [2.345, 5.368, 17.819], [4.054, 2.859, 23.467], [5.527, 6.323, 21.957], [5.278, 2.39, 19.776], [9.547, 8.024, 21.069], [2.492, 4.759, 19.744], [0.336, 5.101, 19.429], [6.758, 9.088, 18.107], [9.724, 3.679, 17.007], [2.947, 7.885, 23.214], [7.683, 2.407, 19.199], [1.159, 4.535, 21.774], [5.421, 2.789, 21.927], [7.881, 1.123, 23.105], [0.49, 6.532, 21.757], [10.294, 0.159, 17.243], [6.393, 0.992, 17.311], [9.306, 3.719, 19.115], [2.707, 4.538, 23.077], [3.508, 9.84, 23.662], [9.14, 3.926, 21.255], [7.22, 6.888, 20.898], [0.089, 2.734, 22.034], [3.494, 1.577, 19.122], [6.127, 8.271, 22.759], [6.976, 6.11, 23.454], [3.914, 4.442, 21.432], [6.442, 4.508, 21.55], [0.091, 0.022, 14.614], [8.841, 9.644, 23.067], [1.253, 8.48, 22.304], [0.647, 6.771, 18.092], [2.178, 2.828, 19.937], [6.636, 0.487, 19.333], [6.32, 3.9, 18.702], [8.102, 7.744, 22.629], [0.696, 10.071, 19.622], [9.25, 2.792, 23.587], [10.335, 4.028, 14.657], [1.576, 2.868, 23.639], [1.678, 6.294, 23.518], [1.231, 0.876, 22.099], [3.778, 2.725, 17.564], [7.89, 8.109, 19.425], [7.875, 5.025, 18.953], [4.206, 4.645, 15.57], [10.339, 9.973, 21.506], [3.981, 7.912, 21.556], [2.661, 0.109, 17.943], [3.415, 2.644, 15.602], [6.265, 0.18, 23.845], [4.165, 5.881, 17.225], [4.562, 10.244, 19.527], [4.138, 7.739, 17.905], [6.907, 9.438, 20.674], [3.051, 8.824, 19.008], [10.108, 2.106, 15.429], [9.385, 7.493, 18.349], [8.013, 4.436, 22.952], [3.37, 0.573, 15.313], [6.544, 1.061, 21.54], [1.885, 7.015, 19.979], [5.322, 9.451, 15.692], [6.775, 2.875, 23.435], [9.406, 6.168, 22.965], [3.931, 1.063, 21.591], [4.132, 6.151, 23.476], [1.622, 10.162, 16.213], [2.807, 1.259, 23.238], [4.581, 5.062, 19.008], [7.061, 6.378, 15.788], [8.355, 5.546, 15.711], [5.459, 2.01, 15.217], [2.934, 8.82, 15.095], [8.818, 10.28, 19.282], [0.752, 1.793, 10.329], [10.159, 0.368, 18.748], [5.303, 4.777, 14.482], [3.509, 4.148, 13.129], [1.584, 8.468, 17.526], [6.648, 3.432, 16.804], [6.259, 6.021, 17.07], [5.089, 3.822, 13.234], [10.314, 1.841, 19.098], [4.524, 10.032, 13.407], [6.251, 5.957, 14.566], [3.364, 5.297, 12.217], [6.638, 2.008, 16.19], [8.023, 1.774, 15.543], [4.117, 9.772, 14.869], [0.924, 3.596, 13.271], [6.473, 8.904, 16.606]]}, "structure_after_r2SCAN": {"cell_angstrom": [10.5, 10.5, 29.0], "elements": "O O O Si O O O Si Si Si O O O O Si O O O O O O O O O O Si Si O O O Si Si O Si O O Si O O O Si Si Si O Si O O Si O O O O O O O O Si O Si O O Si Si O Si O Si Si O Si O O O Hf O O Hf O O Hf O O O Hf O O Hf Hf Hf O O Hf Hf O O O Hf Hf O O O O O O O Hf O Hf Hf Hf O O O O O O O Hf O O Hf O O Hf O Hf O O O Hf Hf O Hf O O O O O O O O Hf Hf O P O O O O O P Be Be O O O O O O O O P O P Be Be", "tags": "1001110110101101100000101001101011100010000010100111001000101100001101112212211111121222211122112122221221111212122211112211211111112121122221211111111111111111111111", "positions_angstrom": [[6.135, 0.817, 11.703], [8.244, 7.063, 5.155], [1.873, 1.411, 6.974], [2.204, 5.061, 11.153], [0.887, 4.486, 11.846], [2.188, 6.345, 10.181], [1.326, 9.439, 7.243], [6.718, 6.479, 10.557], [9.84, 2.471, 9.642], [7.905, 9.722, 8.451], [7.332, 2.934, 12.213], [9.821, 8.393, 6.433], [7.089, 7.884, 11.334], [1.527, 2.081, 15.97], [4.308, 3.884, 6.364], [8.722, 0.54, 12.622], [5.335, 3.387, 10.436], [9.495, 9.501, 8.78], [7.973, 9.884, 5.24], [5.726, 4.216, 5.64], [7.394, 2.097, 5.508], [3.8, 10.243, 7.469], [7.362, 8.036, 15.717], [7.485, 3.846, 7.557], [7.641, 5.987, 9.364], [7.238, 3.66, 5.944], [0.405, 1.994, 6.724], [0.07, 2.21, 13.293], [6.559, 5.347, 11.648], [1.698, 5.361, 7.71], [4.621, 0.188, 11.797], [2.68, 9.256, 8.091], [2.808, 3.898, 10.144], [1.759, 0.575, 10.723], [8.568, 1.641, 10.317], [7.784, 0.582, 7.57], [1.443, 4.853, 6.18], [3.001, 4.612, 5.669], [2.451, 3.389, 13.765], [8.394, 4.509, 5.165], [8.338, 4.94, 8.415], [3.43, 1.327, 7.364], [1.965, 6.646, 8.649], [0.536, 7.417, 8.706], [5.96, 8.632, 10.38], [4.382, 4.26, 7.967], [9.298, 4.027, 9.468], [0.031, 8.687, 7.836], [7.431, 8.528, 7.412], [2.169, 9.976, 9.569], [3.238, 0.985, 11.454], [4.641, 9.368, 10.887], [0.649, 3.451, 6.087], [0.347, 5.81, 5.376], [6.824, 9.757, 9.608], [4.195, 2.248, 6.276], [9.213, 5.822, 5.692], [9.158, 5.789, 7.318], [6.047, 3.846, 11.83], [9.852, 1.128, 5.844], [0.138, 6.401, 16.048], [10.332, 0.614, 13.012], [8.248, 0.815, 6.016], [3.086, 7.684, 8.031], [8.273, 8.459, 5.997], [10.147, 2.132, 8.119], [9.756, 5.148, 15.657], [4.097, 3.41, 9.351], [3.798, 1.894, 8.836], [7.696, 1.431, 11.696], [0.857, 10.428, 11.959], [5.464, 7.202, 9.752], [9.22, 1.625, 21.365], [5.296, 10.462, 22.066], [2.279, 5.727, 17.573], [4.023, 3.319, 23.263], [5.496, 6.783, 21.753], [5.249, 2.802, 19.584], [9.538, 8.474, 20.877], [2.465, 5.132, 19.528], [0.286, 5.438, 19.164], [6.746, 9.39, 17.959], [9.642, 3.953, 16.803], [2.916, 8.345, 23.009], [7.633, 2.778, 18.956], [1.128, 4.995, 21.57], [5.39, 3.249, 21.723], [7.85, 1.583, 22.901], [0.458, 6.992, 21.553], [10.304, 0.577, 17.078], [6.404, 1.265, 17.159], [9.21, 4.118, 18.905], [2.676, 4.998, 22.872], [3.477, 10.3, 23.458], [9.099, 4.367, 21.044], [7.198, 7.308, 20.704], [0.058, 3.194, 21.83], [3.486, 1.902, 18.996], [6.095, 8.731, 22.554], [6.944, 6.57, 23.25], [3.882, 4.902, 21.227], [6.41, 4.968, 21.346], [0.133, 0.146, 14.577], [8.81, 10.104, 22.863], [1.222, 8.94, 22.1], [0.584, 7.067, 17.843], [2.175, 3.207, 19.766], [6.649, 0.87, 19.173], [6.228, 4.214, 18.339], [8.071, 8.204, 22.424], [0.685, 10.518, 19.444], [9.219, 3.252, 23.382], [10.357, 4.21, 14.488], [1.545, 3.328, 23.435], [1.646, 6.754, 23.314], [1.2, 1.336, 21.894], [3.828, 2.956, 17.383], [7.913, 8.505, 19.261], [7.753, 5.371, 18.695], [4.122, 4.874, 15.37], [10.307, 10.433, 21.301], [3.95, 8.372, 21.351], [2.725, 0.375, 17.84], [3.453, 2.797, 15.43], [6.234, 0.64, 23.64], [4.069, 6.237, 16.951], [4.605, 10.591, 19.479], [4.167, 8.039, 17.835], [7.024, 9.877, 20.549], [3.095, 9.115, 18.936], [10.132, 2.299, 15.349], [9.374, 7.858, 18.173], [7.982, 4.896, 22.748], [3.364, 0.706, 15.14], [6.513, 1.521, 21.336], [1.865, 7.318, 19.844], [5.334, 9.628, 15.597], [6.744, 3.335, 23.231], [9.374, 6.628, 22.76], [3.9, 1.523, 21.387], [4.101, 6.611, 23.272], [1.645, 10.383, 16.119], [2.775, 1.719, 23.034], [4.487, 5.356, 18.698], [6.99, 6.585, 15.552], [8.238, 5.696, 15.359], [5.477, 2.1, 15.011], [2.964, 8.921, 15.083], [8.815, 10.7, 19.071], [0.761, 1.841, 10.316], [10.15, 0.807, 18.576], [5.198, 5.068, 14.271], [3.49, 4.237, 13.05], [1.58, 8.761, 17.446], [6.659, 3.653, 16.475], [6.176, 6.17, 16.82], [5.07, 3.94, 13.155], [10.292, 2.276, 18.926], [4.506, 10.026, 13.305], [6.098, 6.297, 14.346], [3.303, 5.45, 12.25], [6.662, 2.192, 15.964], [8.052, 1.909, 15.364], [4.116, 9.884, 14.777], [0.895, 3.682, 13.155], [6.497, 9.111, 16.477]]}, "run_times": ["melt and quench of 2 cells with the learned potential PET-MAD, 64 runs (166 atoms): 2,256 to 5,092 s each on 4 vCPUs (AMD EPYC, Intel Xeon).", "r²SCAN relaxation, 126 runs (166 atoms): 120 to 810 s each on 16 vCPUs (AMD EPYC, Intel Xeon).", "HSE06 single point, 4 runs (166 atoms): 592 to 668 s each on 16 vCPUs (AMD EPYC, Intel Xeon)."]}